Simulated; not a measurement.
{"material": "amorphous Al₀.₅Ti₀.₅O₁.₅N₀.₁₇ on GaN", "family": "amorphous insulators on GaN and silicon carbide", "design": {"channel": "GaN", "host": "Al", "guest": "Ti", "share": 0.5, "nitrogen": 0.1}, "what": "one cell of amorphous Al₀.₅Ti₀.₅O₁.₅N₀.₁₇", "formula": "Al21Ti21N7O63", "method": "Quenched from the melt with the learned potential PET-MAD, which also gave the vibrations, and relaxed with its cell in r²SCAN (our DFT code). The gap with vibrations is from one snapshot, so its difference from the gap at rest is noisy. A gap is at Γ. It passes over one filled level for every 20 anions, and up to as many empty ones that are spread over fewer than ten atoms. The optical permittivity is from r²SCAN in VASP.", "check_against_measurements": {"summary": "Barriers for holes were compared with 18 photoemission values from three groups, mostly of simple oxides on GaN. A change of insulator within one group's values was 0.63 eV off, against 1.03 eV for predicting no change, but among the metal oxides alone it was hardly better than predicting no change. Barriers for electrons failed the same check (1.6 eV off, no better than no change), and oxynitrides, the interface's own dipole and the other properties are unchecked.", "properties": {"barrier for holes": {"bar": "missed, with an error in a change of 0.63 eV, where 0.5 was allowed and predicting no change gives 1.03", "least_change_taken_as_resolved": "0.65 eV"}}, "failed": {"barrier for electrons": "an error in a change of 1.63 eV, against a bar of 0.50 and 1.60 for predicting no change"}}, "known_limit": "Against 12 measured cases on GaN and SiC, ten of this method's conduction edges were within about 0.8 eV, as often high as low. MgO's was about 3 eV too low, and that of an oxide of Al and Ti 1.5 eV too high. So a change in the barrier for electrons between insulators was no better than predicting none.", "caveats": ["By our own rule, a cell is partly crystallised if its cations' strongest Bragg peak is over half a perfect crystal's. Glassy ones have 0.15 to 0.4 of it, and some lie between.", "The hybrid's gaps of these glasses can miss those of real films by about 2 eV either way. Silica's is 9.9 eV against a measured 8.9 (Afanas'ev and Stesmans, 2000), and MgO's barriers on GaN are 2.3 eV for holes and 0.1 for electrons, against a measured 1.2 and 2.8 (Supardan and colleagues, 2019)."], "quench_ps": 14.1, "partly_crystallised": false, "density_g_cm3": 3.047, "optical_permittivity_zz": 3.726, "gap_ev": {"r2scan": 3.284, "hse06": 4.495, "dielectric_dependent_pbe0": 5.442, "dielectric_dependent_pbe0_with_vibrations": 4.978}, "cations": {"Al": {"anions_around": 4.19, "median_bond_angstrom": 1.786}, "Ti": {"anions_around": 5.143, "median_bond_angstrom": 1.938}}, "largest_force_left_ev_angstrom": 0.039, "structure_from_learned_potential": {"lattice_angstrom": [[11.337, 0.0, 0.0], [0.0, 11.337, 0.0], [0.0, 0.0, 11.337]], "sites_fractional": [["Ti", 0.8401, 0.3884, 0.9363], ["Al", 0.8735, 0.0094, 0.9141], ["O", 0.9561, 0.0946, 0.2347], ["Ti", 0.454, 0.5919, 0.5771], ["N", 0.6029, 0.8612, 0.3651], ["O", 0.7179, 0.0837, 0.1929], ["Ti", 0.2799, 0.1565, 0.7798], ["Ti", 0.4229, 0.6201, 0.0277], ["Ti", 0.7266, 0.5577, 0.7174], ["O", 0.5359, 0.0399, 0.4866], ["Al", 0.6737, 0.9463, 0.5017], ["O", 0.1292, 0.8732, 0.1628], ["O", 0.2422, 0.9993, 0.7563], ["O", 0.5371, 0.6777, 0.9388], ["O", 0.3805, 0.2933, 0.8575], ["O", 0.8982, 0.4915, 0.3685], ["O", 0.7848, 0.2982, 0.0508], ["O", 0.6427, 0.4044, 0.2198], ["O", 0.6623, 0.6167, 0.34], ["Ti", 0.1084, 0.5776, 0.0414], ["O", 0.3619, 0.0846, 0.9121], ["O", 0.7358, 0.4733, 0.8548], ["O", 0.144, 0.7025, 0.6734], ["Ti", 0.3249, 0.1612, 0.2916], ["O", 0.7861, 0.0125, 0.4028], ["Ti", 0.0094, 0.1926, 0.71], ["N", 0.8669, 0.8366, 0.2417], ["O", 0.9759, 0.4602, 0.9898], ["O", 0.7453, 0.4866, 0.5504], ["Ti", 0.0831, 0.9281, 0.7561], ["O", 0.8026, 0.5949, 0.1457], ["Al", 0.516, 0.3559, 0.1489], ["Ti", 0.5562, 0.1357, 0.6265], ["Al", 0.4774, 0.1899, 0.9178], ["O", 0.7389, 0.0863, 0.9456], ["O", 0.3464, 0.5536, 0.8726], ["Al", 0.1862, 0.6375, 0.534], ["Ti", 0.7533, 0.5093, 0.272], ["O", 0.0368, 0.9435, 0.3808], ["Al", 0.8121, 0.8169, 0.7216], ["Al", 0.8137, 0.2386, 0.5307], ["Ti", 0.7157, 0.912, 0.2451], ["O", 0.2528, 0.6696, 0.0789], ["O", 0.4055, 0.3147, 0.2526], ["O", 0.2036, 0.135, 0.2026], ["O", 0.813, 0.2576, 0.3799], ["Al", 0.2777, 0.8088, 0.1617], ["O", 0.4804, 0.6479, 0.1714], ["N", 0.658, 0.2516, 0.5815], ["Ti", 0.3316, 0.9117, 0.8931], ["Al", 0.2571, 0.6418, 0.7776], ["O", 0.2429, 0.4882, 0.3749], ["O", 0.4919, 0.7298, 0.6418], ["O", 0.4466, 0.0642, 0.254], ["Al", 0.2724, 0.1408, 0.5348], ["Al", 0.6505, 0.0107, 0.8208], ["O", 0.9391, 0.9335, 0.033], ["Al", 0.0208, 0.6577, 0.7557], ["Ti", 0.8369, 0.7484, 0.1098], ["N", 0.0725, 0.9292, 0.5939], ["Al", 0.8185, 0.1309, 0.3032], ["O", 0.4798, 0.4296, 0.4787], ["O", 0.0713, 0.3231, 0.2922], ["O", 0.0673, 0.5375, 0.5042], ["N", 0.6968, 0.7093, 0.7498], ["O", 0.3025, 0.5714, 0.6283], ["O", 0.7779, 0.9196, 0.8296], ["O", 0.1528, 0.2529, 0.8214], ["Ti", 0.5283, 0.7091, 0.3147], ["O", 0.6916, 0.8271, 0.1114], ["Ti", 0.44, 0.9551, 0.3682], ["Al", 0.0652, 0.8444, 0.0207], ["N", 0.2889, 0.0163, 0.4318], ["O", 0.0793, 0.5508, 0.1942], ["O", 0.9949, 0.7062, 0.0339], ["O", 0.2979, 0.2535, 0.4329], ["O", 0.3513, 0.8768, 0.0424], ["Al", 0.3367, 0.4163, 0.934], ["O", 0.5497, 0.2283, 0.0511], ["Al", 0.1689, 0.9021, 0.459], ["Al", 0.361, 0.3904, 0.3875], ["O", 0.5681, 0.5042, 0.6719], ["Al", 0.6986, 0.1725, 0.0658], ["N", 0.9885, 0.0574, 0.8038], ["Al", 0.6101, 0.4012, 0.5573], ["O", 0.9342, 0.2973, 0.8351], ["O", 0.3503, 0.7689, 0.8133], ["O", 0.1594, 0.87, 0.9051], ["O", 0.1978, 0.4186, 0.0057], ["Ti", 0.9363, 0.9677, 0.5162], ["O", 0.2001, 0.7555, 0.4413], ["O", 0.0409, 0.2206, 0.0495], ["Ti", 0.0743, 0.3258, 0.9455], ["O", 0.3784, 0.8277, 0.2803], ["O", 0.9268, 0.3344, 0.5927], ["O", 0.9059, 0.5765, 0.6852], ["O", 0.6552, 0.0044, 0.6564], ["Ti", 0.9133, 0.4836, 0.5371], ["O", 0.1197, 0.6015, 0.8624], ["O", 0.44, 0.6507, 0.4287], ["Al", 0.0644, 0.2013, 0.1999], ["O", 0.3831, 0.1655, 0.6462], ["O", 0.5692, 0.1458, 0.803], ["Al", 0.9968, 0.938, 0.2316], ["O", 0.5259, 0.9132, 0.8466], ["O", 0.8128, 0.8664, 0.5711], ["O", 0.9587, 0.7977, 0.7778], ["Ti", 0.5347, 0.7591, 0.7986], ["O", 0.1499, 0.1701, 0.6263], ["O", 0.9043, 0.1184, 0.5844], ["Ti", 0.0848, 0.4727, 0.3336], ["O", 0.4426, 0.4494, 0.0464]]}, "structure_after_r2scan": {"lattice_angstrom": [[11.111, -0.137, -0.039], [-0.137, 11.579, -0.226], [-0.039, -0.226, 11.349]], "sites_fractional": [["Ti", 0.8344, 0.382, 0.9295], ["Al", 0.8733, 0.0012, 0.919], ["O", 0.9586, 0.0917, 0.2369], ["Ti", 0.4528, 0.5919, 0.5754], ["N", 0.6017, 0.8628, 0.3643], ["O", 0.717, 0.0828, 0.1933], ["Ti", 0.2799, 0.1488, 0.7783], ["Ti", 0.427, 0.6166, 0.0259], ["Ti", 0.7262, 0.5566, 0.7173], ["O", 0.5387, 0.0436, 0.4843], ["Al", 0.6727, 0.9487, 0.5006], ["O", 0.13, 0.872, 0.1623], ["O", 0.2489, 0.9898, 0.7545], ["O", 0.5425, 0.6785, 0.9409], ["O", 0.3806, 0.2875, 0.8585], ["O", 0.8935, 0.4954, 0.3622], ["O", 0.7798, 0.2996, 0.0466], ["O", 0.6416, 0.4122, 0.2221], ["O", 0.6619, 0.6277, 0.3458], ["Ti", 0.1055, 0.5775, 0.038], ["O", 0.364, 0.0829, 0.9126], ["O", 0.7355, 0.4706, 0.8508], ["O", 0.1459, 0.7143, 0.6827], ["Ti", 0.3293, 0.16, 0.2883], ["O", 0.7879, 0.0123, 0.4035], ["Ti", 0.0109, 0.1744, 0.7247], ["N", 0.8632, 0.8392, 0.2405], ["O", 0.9727, 0.4569, 0.9835], ["O", 0.7404, 0.4896, 0.5482], ["Ti", 0.0892, 0.9175, 0.7543], ["O", 0.796, 0.6024, 0.1426], ["Al", 0.5161, 0.3572, 0.1467], ["Ti", 0.56, 0.1378, 0.6286], ["Al", 0.4789, 0.1901, 0.9189], ["O", 0.7412, 0.0814, 0.9506], ["O", 0.3491, 0.547, 0.8688], ["Al", 0.1838, 0.6516, 0.5405], ["Ti", 0.7509, 0.5224, 0.2714], ["O", 0.0359, 0.9457, 0.3823], ["Al", 0.8107, 0.8166, 0.7172], ["Al", 0.8182, 0.2438, 0.5347], ["Ti", 0.7113, 0.9131, 0.2407], ["O", 0.2558, 0.6717, 0.0736], ["O", 0.406, 0.3109, 0.2494], ["O", 0.2031, 0.1355, 0.1996], ["O", 0.8136, 0.252, 0.3845], ["Al", 0.2801, 0.8102, 0.1572], ["O", 0.4832, 0.6491, 0.1706], ["N", 0.6595, 0.2572, 0.5876], ["Ti", 0.338, 0.9125, 0.8962], ["Al", 0.2598, 0.6393, 0.7814], ["O", 0.2459, 0.4833, 0.3623], ["O", 0.4934, 0.7276, 0.6452], ["O", 0.4475, 0.0599, 0.2517], ["Al", 0.2746, 0.1455, 0.5331], ["Al", 0.651, 0.0127, 0.8193], ["O", 0.9375, 0.9257, 0.0341], ["Al", 0.0199, 0.6602, 0.7591], ["Ti", 0.8326, 0.7502, 0.1067], ["N", 0.0704, 0.9305, 0.5935], ["Al", 0.8197, 0.1271, 0.3071], ["O", 0.4783, 0.4312, 0.4763], ["O", 0.0655, 0.3258, 0.2926], ["O", 0.0689, 0.549, 0.4961], ["N", 0.6989, 0.7063, 0.7509], ["O", 0.2969, 0.5762, 0.628], ["O", 0.7753, 0.9203, 0.8238], ["O", 0.1517, 0.2365, 0.8345], ["Ti", 0.5241, 0.7109, 0.3184], ["O", 0.6859, 0.8276, 0.1071], ["Ti", 0.4382, 0.9578, 0.3658], ["Al", 0.0655, 0.841, 0.0187], ["N", 0.2886, 0.0203, 0.4291], ["O", 0.0785, 0.5496, 0.1887], ["O", 0.9938, 0.7043, 0.0313], ["O", 0.299, 0.2529, 0.4317], ["O", 0.3553, 0.8845, 0.0458], ["Al", 0.3388, 0.4139, 0.9295], ["O", 0.5494, 0.2271, 0.0552], ["Al", 0.1689, 0.9056, 0.4586], ["Al", 0.3595, 0.3871, 0.3831], ["O", 0.5632, 0.5048, 0.6734], ["Al", 0.6997, 0.1711, 0.0695], ["N", 0.9927, 0.0443, 0.8106], ["Al", 0.6062, 0.4006, 0.5586], ["O", 0.9303, 0.2844, 0.8324], ["O", 0.355, 0.7633, 0.8224], ["O", 0.1621, 0.8676, 0.9056], ["O", 0.1975, 0.4205, 0.0011], ["Ti", 0.9341, 0.972, 0.5183], ["O", 0.202, 0.7629, 0.4485], ["O", 0.0332, 0.2252, 0.0553], ["Ti", 0.0717, 0.3221, 0.9498], ["O", 0.3768, 0.8255, 0.2806], ["O", 0.93, 0.3486, 0.5835], ["O", 0.9057, 0.5788, 0.6832], ["O", 0.6548, 0.0077, 0.6555], ["Ti", 0.9112, 0.4889, 0.5317], ["O", 0.1193, 0.5992, 0.859], ["O", 0.4347, 0.6503, 0.4305], ["Al", 0.0634, 0.2021, 0.2026], ["O", 0.3872, 0.1632, 0.6462], ["O", 0.5747, 0.1464, 0.8061], ["Al", 0.9983, 0.9393, 0.2315], ["O", 0.5261, 0.9136, 0.8473], ["O", 0.8099, 0.8695, 0.5699], ["O", 0.9563, 0.7968, 0.7789], ["Ti", 0.5372, 0.7586, 0.8034], ["O", 0.1574, 0.1644, 0.6345], ["O", 0.9041, 0.1239, 0.5909], ["Ti", 0.0856, 0.4753, 0.3288], ["O", 0.4456, 0.4481, 0.0447]]}, "run_times": ["r²SCAN and HSE06 on the channel's crystal in our DFT code (4 atoms): 11 s on 16 vCPUs (Intel Xeon).", "melt, quench and vibrations of the glass with PET-MAD, 6 runs (112 atoms): 2,227 to 2,305 s each on 4 vCPUs (AMD EPYC).", "r²SCAN relaxation of the glass in our DFT code, 6 runs (112 atoms): 220 to 938 s each on 16 vCPUs (AMD EPYC).", "levels of the glass in our DFT code, once with HSE06 and twice with dielectric-dependent PBE0, 6 runs (112 atoms): 280 to 652 s each on 16 vCPUs (AMD EPYC).", "melt and quench of the insulator on the channel with PET-MAD, 10 runs (294 atoms): 1,378 to 2,989 s each on 16 vCPUs (AMD EPYC).", "r²SCAN relaxation of the stack in our DFT code, 10 runs (384 atoms): 382 to 1,257 s each on 16 vCPUs (AMD EPYC, Intel Xeon)."]}